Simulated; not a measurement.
{"formula": "Hf2Pt", "space_group": "Fd-3m", "property": "elastic stiffness", "method": {"name": "r²SCAN, from the stresses under strains of about 2% with the atoms relaxed, at 0 K", "program": "our DFT code", "known_error": "In our tests of r²SCAN on semiconductors and insulators without moments, the bulk modulus was typically 6% from the measured one (167 crystals), and the shear modulus 4%, mostly too high (57). The strained cells have tetrahedra with Blöchl's correction."}, "notes": ["The constants are the independent ones, in Voigt's notation.", "The first three moduli are a polycrystal's, as Hill's means of Reuss's and Voigt's bounds, and they give the sound speeds and the Debye temperature. The hydrostatic bulk modulus is a single crystal's, in the limit of zero pressure. The minimum conductivity is Cahill's estimate of what vibrations alone would carry in the same solid fully disordered, at high temperature, and isn't the crystal's.", "An elastically stable crystal can still have unstable vibrations.", "The values leave out spin–orbit coupling.", "The remaining notes are on the crystal's structure and ground state.", "The ground state's band edges weren't searched for again with spin–orbit coupling, so its gap with that may be too wide. The ground state's two gaps alone don't show whether spin–orbit coupling has inverted the bands.", "In an intermetallic compound, boride, carbide or silicide of a transition metal, the gap in r²SCAN can be too wide as well as too narrow."], "caution": "The crystal's structure or ground state is in some doubt; see the notes after the results.", "structure": {"origin_choice": 2, "cell": {"a": 12.448}, "sites": [["Hf", "16c", 0, 0, 0], ["Hf", "48f", 0.4385, 0.125, 0.125], ["Pt", "32e", 0.2232, 0.2232, 0.2232]], "relaxed_in": "r²SCAN", "starting_structure": "a calculated one from the Materials Cloud three-dimensional crystals database, as copied in the data set Massive Atomic Diversity"}, "values": {"bulk_modulus_GPa": 161, "shear_modulus_GPa": 72.8, "young_modulus_GPa": 190, "poisson_ratio": 0.3, "elastically_stable": true, "elastic_constants_GPa": {"C11": 265, "C12": 109, "C44": 69.7}, "density_g_per_cm3": 15.2, "hydrostatic_bulk_modulus_GPa": 161, "bulk_modulus_bounds_GPa": [161, 161], "shear_modulus_bounds_GPa": [72.7, 73.0], "universal_anisotropy_index": 0.02, "bulk_over_shear_modulus": 2.21, "young_moduli_along_x_y_z_GPa": [201, 201, 201], "linear_compressibilities_along_x_y_z_per_TPa": [2.07, 2.07, 2.07], "longitudinal_sound_speed_km_per_s": 4.12, "transverse_sound_speed_km_per_s": 2.19, "mean_sound_speed_km_per_s": 2.45, "debye_temperature_K": 268, "minimum_lattice_thermal_conductivity_W_per_m_K": 0.64}, "ground_state": {"method": "r²SCAN", "program": "our DFT code", "energy_above_hull_meV_per_atom": 0, "magnetic_order": "none"}, "notes_on_the_results": {"notes": ["The remaining notes are on the crystal's structure and ground state.", "Only estimates put some other structures of this formula higher, so one may still be lower. They rest partly on a stored DFT result in ABINIT's r²SCAN, shifted by a fit to the scale of our DFT code's r²SCAN, and partly on a structure that a learned potential relaxed, and DFT didn't."]}, "run_times": {"this_property": ["Our DFT code, r²SCAN relaxation in a fixed cell for the elastic constants, 2 runs (24 atoms, 8×8×8 k-mesh): 78 s (5 steps) and 80 s (6 steps) on 16 vCPUs (AMD EPYC)."]}}